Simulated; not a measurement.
{"formula": "VOs", "space_group": "Pm-3m", "property": "surface energy and work function", "of": {"face": "(1 0 0)", "terminations": ["Os, with V at 1.50 Å beneath it as cut", "V, with Os at 1.50 Å beneath it as cut"]}, "method": {"name": "r²SCAN on a slab", "program": "dft", "known_error": "In our r²SCAN tests on four faces of Fe and Ni, work functions were 0.25 to 1.0 eV too low, and Fe's mean surface energy matched measurement; other magnets' are untested."}, "notes": ["The slab was started in the crystal's magnetic order, and no other was tried at the face.", "The surface stress is rough: in our test on one face of a metal, it went from 0.8 to 1.9 N/m with the mesh and the thickness.", "The moments are sizes, for each element's outermost atoms, however deep those lie. Each is within a sphere whose radius is about 0.4 of its atom's shortest bond, so a change in that bond at the face changes the value by that alone.", "The cut breaks 44.2 V–Os (2.61 Å), 11.0 Os–Os (3.01 Å) and 11.0 V–V (3.01 Å) bonds per nm², for the two new faces together.", "The slab's two sides differ, so its energy and stress are their means, and any pair of numbers is in the order of the terminations.", "The slab is bare and stoichiometric. A learned potential (PET-OMat) chose its cut and starting positions, from which r²SCAN relaxed it, with its middle held. A reconstruction may have been missed, and no other thickness was tried.", "The values leave out spin–orbit coupling.", "The remaining notes are on the crystal's structure and ground state.", "r²SCAN can give a metal moments that are too large, or that the real one lacks, and can choose the wrong order."], "structure": {"cell": {"a": 3.009}, "sites": [["V", "1a", 0, 0, 0], ["Os", "1b", 0.5, 0.5, 0.5]], "relaxed_in": "r²SCAN", "starting_structure": "a calculated one from the Materials Project", "slab": {"atoms": 10, "thickness_A": 15.0, "surface_cell": {"a": 3.01, "b": 3.01, "gamma": 90.0}}}, "values": {"mean_surface_energy_J_per_m2": 3.09, "work_function_eV": [4.38, 3.58], "mean_tensile_surface_stress_averaged_over_directions_N_per_m": 2.9, "outer_atoms_move_out_from_slab_middle_A": [{"Os": -0.23}, {"V": 0.0}], "moment_within_spheres_of_topmost_atoms_μB": [{"V": 0.22}, {"V": 1.92}], "their_moment_within_spheres_in_the_crystal_μB": [{"V": 0.82}, {"V": 0.82}]}, "ground_state": {"method": "r²SCAN", "program": "dft", "energy_above_hull_meV_per_atom": 13, "magnetic_order": "ferromagnetic"}, "notes_on_the_results": {"notes": ["Another cut of this face gives 3.39 J/m²."]}, "run_times": {"this_property": ["The learned potential PET-OMat, first guess at the structure, which DFT may not use (2 atoms): 9 s on 4 vCPUs (AMD EPYC).", "The learned potential PET-OMat, screening and relaxations of candidate slabs, 3 runs (at most 96 atoms): from 28 s (1 face) to 35 s (7 faces) on 16 vCPUs (AMD EPYC), summing to 92 s.", "r²SCAN relaxation in a fixed cell, 3 runs (spin-polarised, cell with vacuum): from 22 s (10 atoms, 144 k-points, 5 steps) to 46 s (14 atoms, 108 k-points, 5 steps) on 16 vCPUs (AMD EPYC), summing to 97 s.", "r²SCAN relaxation in a fixed cell (14 atoms, 108 k-points, spin-polarised, cell with vacuum, 5 steps): 66 s on 4 vCPUs (AMD EPYC 9R45).", "r²SCAN single point, 6 runs (spin-polarised): from 15 s (2 atoms, 7,128 k-points) to 2.4 min (14 atoms, 234 k-points, cell with vacuum) on 4 vCPUs, summing to 5.4 min.", "r²SCAN relaxation in a fixed cell, 2 runs (spin-polarised, cell with vacuum): 28 s (20 atoms, 81 k-points, 6 steps) and 1.7 min (28 atoms, 45 k-points, 7 steps) on 16 vCPUs (AMD EPYC).", "r²SCAN single point, 2 runs (spin-polarised, cell with vacuum): 37 s (20 atoms, 169 k-points) and 95 s (28 atoms, 104 k-points) on 16 vCPUs (AMD EPYC).", "r²SCAN single point, 2 runs (4 atoms, spin-polarised): 17 s (3,718 k-points) and 82 s (3,952 k-points) on 4 vCPUs (AMD EPYC).", "Together these used 2.5 vCPU-hours.", "These runs were for 5 cuts of its faces together."]}}